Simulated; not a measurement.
{"formula": "Mo2Rh3Ir3", "space_group": "Amm2", "property": "optical response and colour of a metal", "method": {"name": "r²SCAN", "program": "dft", "known_error": "In our tests on 21 metals, its reflectance near 633 nm missed the measured one by 4 percentage points in the median, but by 19 to 28 in copper, TiN and AuAl₂, and in an earlier test by 38 in VN."}, "notes": ["The spectrum is that of independent particles, without local fields or spin–orbit coupling. The free electrons' damping isn't calculated, but taken as 0.1 eV. The transitions between bands are smeared by 0.1 eV, and their lifetimes, which would smooth peaks and dips, are left out.", "A reflectance is a flat surface's at normal incidence, and the colour is that of its mirror reflection in daylight. They and ε are means over polarisations. The film is free-standing and has that mean ε, and the sunlight is AM1.5G. The sphere is far smaller than the wavelength, and a value for a range is a mean over photon energy.", "The lowest plasmon is taken as the first energy at which ε₁ rises through zero with an ε₂ under 2, or under 5 if that zero is sharp."], "structure": {"cell": {"a": 4.365, "b": 5.48, "c": 9.491}, "sites": [["Mo", "2a", 0, 0, 0], ["Mo", "2b", 0.5, 0, 0.3331], ["Rh", "2a", 0, 0, 0.4987], ["Rh", "4e", 0.5, 0.2497, 0.0818], ["Ir", "2b", 0.5, 0, 0.8314], ["Ir", "4d", 0, 0.249, 0.7485]], "relaxed_in": "r²SCAN", "starting_structure": "a calculated one from the Open Quantum Materials Database"}, "values": {"unscreened_plasma_energy_of_free_electrons_eV": 4.81, "least_unscreened_plasma_energy_over_polarisations_eV": 4.32, "polarisation_of_plasmon_and_onset": "along b", "lowest_plasmon_eV": null, "interband_onset_eV": null, "reflectance_percent": {"450 nm": 67, "550 nm": 65, "633 nm": 64, "650 nm": 64}, "permittivity_at_633_nm": {"ε1": 9.5, "ε2": 51}, "interband_ε2": {"0.5 eV": 79, "0.75 eV": 63, "1 eV": 49, "1.25 eV": 41, "1.5 eV": 45, "2 eV": 50, "3 eV": 41, "5 eV": 9.6}, "colour_CIELAB": {"L*": 84, "a*": 1, "b*": -2, "C*": 2}, "sunlight_absorbed_by_an_opaque_piece_percent": 34, "daylight_through_a_10_nm_film_percent": 8, "width_of_hyperbolic_range_eV": 0.0, "absorption_of_a_small_sphere_in_water_um2_per_um3": {"400 to 700 nm": 5.6, "700 to 1350 nm": 2.8}, "mean_interband_ε2_from_800_to_2500_nm": 53}, "ground_state": {"method": "r²SCAN", "program": "dft", "energy_above_hull_meV_per_atom": 0, "magnetic_order": "none"}, "notes_on_the_results": {"notes": ["The free electrons' plasma energy is 4.81 eV (4.3 along a, 5.0 along b and 5.0 along c). The plasmon is given for light polarised along b, where the crystal conducts best. That polarisation's ε₁ first rises through zero at 1.18 eV, but with an ε₂ of 44 that is too damped to count as a plasmon. That polarisation has no plasmon up to 24 eV.", "Up to 8 eV, the mean ε₂ of the transitions between bands has a local peak of 51 at 1.9 eV. For light polarised along b, the ε₂ of the transitions between bands is already over 1 at 0.3 eV, the lowest energy that is looked at, so no onset is given.", "At 633 nm, by axis, ε is 3.5 + 73i along a, 13 + 40i along b and 12 + 41i along c. Depending on the polarisation, it reflects 71% along a, 61% along b and 61% along c, a contrast of 10 points.", "The absorption of a small sphere of it in water has no strong, clear peak between 0.5 and 5 eV, but rises to 37 μm² per μm³ by 5 eV. The sphere's plasmon needs ε₁ near −3.5 and a small ε₂.", "From 2.00 eV to 2.82 eV, ε₁ is negative for one polarisation and positive for another, and that is the widest of several such stretches. But to count as hyperbolic it has to be larger in size than ε₂ in both, and no such range is 0.05 eV wide. Within that stretch it comes nearest at 2.48 eV, where ε is −11 + 46i along a, 8.7 + 41i along b and 9.3 + 41i along c."]}, "run_times": {"this_property": ["r²SCAN single point with independent-particle optics (8 atoms, 480 k-points, 120-point k-mesh for the optics, 143 bands, k·p interpolation between the k-points): 94 s on 4 vCPUs (AMD EPYC)."]}}